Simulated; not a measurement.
{"formula": "C19H18O", "space_group": "C2", "property": "refractive index and optical absorption", "method": {"name": "r²SCAN+rVV10 by independent particles, moved to HSE06's gap, without excitons, local fields, phonons or spin–orbit coupling", "program": "dft", "known_error": "In our tests on three crystals of molecules or rare-gas atoms the refractive index was 6 to 9% too high, partly because their relaxed cells are denser than the measured ones."}, "notes": ["Local fields, which are strong in a molecule or a molecular ion, would lower the index most along its bonds, and can halve the birefringence, though they hardly changed a carbonate's.", "The onsets rest on HSE06's gap, which is too narrow in such crystals, and leave out excitons, which lower a real edge and so take back much of that error, or reverse it. In our two tests, that gap lay 0.3 and 0.4 eV above the measured edge of absorption.", "Coordinates of k are in the reciprocal axes of the conventional cell.", "The remaining notes are on the crystal's structure and ground state.", "In a crystal of molecules, the gap in r²SCAN+rVV10 was typically 35 to 45% narrower than by G₀W₀ in our tests."], "caution": "The crystal's structure or ground state is in some doubt; see the notes after the results.", "values": {"refractive_index_at_long_wavelengths": 1.88, "electronic_permittivity": 3.53, "refractive_index_at_589_nm": 1.98, "refractive_index_at_589_nm_by_polarisation": {"at 38° from c": 1.81, "at 49° from a": 2.03, "along b": 2.09}, "birefringence_at_long_wavelengths": 0.196, "birefringence_at_589_nm": 0.279, "abbe_number": 10, "onset_of_direct_absorption_at_1_per_μm_eV": 3.49, "onset_above_band_gap_eV": 0.0, "onset_of_direct_absorption_at_10_per_μm_eV": 3.53, "direct_absorption_at_589_nm_per_μm": 0, "efficiency_of_an_ideal_solar_cell_0.5_μm_thick_by_direct_absorption_percent": 1.3}, "structure": {"cell": {"a": 10.397, "b": 6.24, "c": 10.468, "beta": 100.61}, "sites": [["C", "2a", 0, 0, 0], ["C", "4c", 0.0855, 0.6939, 0.1358], ["C", "4c", 0.1166, 0.4251, 0.3092], ["C", "4c", 0.1103, 0.8828, 0.0814], ["C", "4c", 0.1135, 0.928, 0.6693], ["C", "4c", 0.1732, 0.5629, 0.2287], ["C", "4c", 0.1933, 0.296, 0.4007], ["C", "4c", 0.1711, 0.7973, 0.5882], ["C", "4c", 0.19, 0.0602, 0.7596], ["C", "4c", 0.2375, 0.0006, 0.1112], ["H", "4c", 0.0108, 0.4221, 0.2993], ["H", "4c", 0.014, 0.6343, 0.8862], ["H", "4c", 0.0082, 0.9264, 0.6635], ["H", "4c", 0.1482, 0.193, 0.4633], ["H", "4c", 0.112, 0.6939, 0.5175], ["H", "4c", 0.1434, 0.1558, 0.8242], ["H", "4c", 0.2206, 0.1711, 0.0937], ["H", "4c", 0.1947, 0.4447, 0.9503], ["H", "4c", 0.2152, 0.4786, 0.7877], ["O", "2a", 0, 0.1979, 0]], "relaxed_in": "r²SCAN+rVV10", "starting_structure": "a measured one from the Crystallography Open Database"}, "ground_state": {"method": "r²SCAN+rVV10", "program": "dft", "energy_above_hull_meV_per_atom": 167, "magnetic_order": "none"}, "notes_on_the_results": {"notes": ["Every transition is moved up by 0.76 eV, which makes the least direct gap 3.49 eV, as in HSE06. That is also its band gap.", "The transition across r²SCAN+rVV10's least direct gap, at the zone-boundary point k = (1, 0, 0), is weak: its Kane energy 2|p|²/m is 0.73 eV, as a mean over polarisations. The first transition at that point whose mean Kane energy is 1 eV or more lies 1.72 eV higher. But absorption is strong just above that gap, so the transition across the least direct gap doesn't describe the edge.", "Some polarisation reaches 1 per μm at 3.49 eV, and at 3.65 eV all of them do, a spread of 0.15 eV. The first polarisation lies along b and the last at 32° from a, 90° apart.", "Up to 10 eV, the mean ε₂, smoothed by 0.1 eV, has 6 peaks, of which the lowest in energy and the most prominent are 7.5 at 3.8 eV, 4.3 at 4.6 eV, 2.9 at 5.4 eV and 3.1 at 6.3 eV.", "The remaining notes are on the crystal's structure and ground state.", "The crystal's relaxation moved far from the starting structure.", "Its volume ends 8% smaller than in the measured structure from which it began. The calculation leaves out thermal and zero-point expansion."]}, "run_times": {"this_property": ["HSE06 single point with band energies (38 atoms, 30 k-points, bands at 4 k-points): 22 s on 16 vCPUs (AMD EPYC).", "r²SCAN+rVV10 single point with independent-particle optics (38 atoms, 64 k-points, 136 bands, k·p interpolation between the k-points): 34 s on 16 vCPUs (AMD EPYC).", "r²SCAN+rVV10 single point with independent-particle optics (38 atoms, 64 k-points, 1 k-point for the optics, 52 empty bands): 17 s on 16 vCPUs (AMD EPYC).", "Together these used 19 vCPU-minutes."]}}